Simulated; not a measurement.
{"material": "PtTeS on WSe₂", "family": "stacked monolayers of transition-metal dichalcogenides", "design": {"first": "WSe2", "second": "PtTeS"}, "what": "The band offsets of one monolayer on another. The barrier for an electron is the second sheet's conduction edge less the first's, and for a hole the first's valence edge less the second's. Where a sheet's two faces are of different elements, the one named last faces the other sheet. A polar sheet's free structure may be given either way up. No sheet's stability was tested. Structures are Cartesian, in Å.", "method": "Each free sheet is relaxed in r²SCAN+rVV10 within its structure type, after a rough relaxation in PBEsol. Its band edges against the vacuum are HSE06's, with r²SCAN's shift by spin–orbit coupling. A slightly strained common cell, relaxed in r²SCAN+rVV10, adds the dipole that joining makes. It stands for a twisted or incommensurate stack, on which the spacing and binding depend. The sheets' mixing of states and screening of each other are left out, as are excitons, and an alloy is one ordered cell. All is in VASP, without spin polarisation.", "check_against_measurements": {"summary": "Five measured barriers for electrons, all between dichalcogenides of Mo, W or Pt, were missed by 0.07 eV on average, and the difference between two that share a sheet by 0.13 eV, against 0.29 for predicting no change. Three are differences of excitons' energies that neglect their binding, so are probably too small (Baranowski 2017, Catanzaro 2023, Zhao 2024), one is converted from a valence offset (Li 2021, with Goryca 2019's gaps), and the only one from tunnelling spectra was missed by 0.26 eV (Zhang 2025). No polar sheet, no sheet of Zr, Hf or Pd, and no gap or binding energy was checked.", "properties": {"barrier for electrons": {"bar": "missed, with only five measured junctions and four independent changes, where it asks for six of each (their error in a change was 0.13 eV, against 0.29 for predicting none)", "least_change_taken_as_resolved": "0.3 eV"}}, "failed": {"barrier for holes": "an error in a change of 1.12 eV, against a bar of 0.35 and 1.07 for predicting no change, mostly through three doubtful measurements among nine"}}, "caution": "Some of these results are doubtful; see the notes after them.", "first": {"name": "WSe2", "formula": "WSe2", "structure_type": "trigonal prisms, like MoS₂", "edges_against_the_facing_vacuum_eV": {"r2SCAN": {"valence": -5.308, "conduction": -3.622}, "HSE06": {"valence": -5.493, "conduction": -3.472}, "HSE06_with_spin_orbit_shift": {"valence": -5.248, "conduction": -3.527}}, "edges_in_this_cell's_zone": ["K", "K"], "gap_eV": 1.72, "least_direct_gap_eV": 1.72, "vacuum_rise_from_far_to_facing_side_eV": -0.0, "before_relaxing": {"symbols": ["Se", "W", "Se"], "cell": [[3.3667, 0.0, 0.0], [-1.68335, 2.915648, 0.0], [0.0, 0.0, 17.362545]], "positions": [[-0.0, 1.943765, 7.0], [0.0, 0.0, 8.681272], [-0.0, 1.943765, 10.362545]]}, "relaxed": {"symbols": ["Se", "W", "Se"], "cell": [[3.304491, 0.0, 0.0], [-1.652245, 2.861773, 0.0], [0.0, 0.0, 17.333978]], "positions": [[-0.0, 1.907849, 7.0], [-0.0, 0.0, 8.666989], [-0.0, 1.907849, 10.333978]]}}, "second": {"name": "PtTeS", "formula": "PtTeS", "structure_type": "octahedra, like CdI₂", "edges_against_the_facing_vacuum_eV": {"r2SCAN": {"valence": -6.576, "conduction": -5.498}, "HSE06": {"valence": -6.78, "conduction": -5.339}, "HSE06_with_spin_orbit_shift": {"valence": -6.597, "conduction": -5.367}}, "edges_in_this_cell's_zone": ["Γ", "K"], "gap_eV": 1.23, "least_direct_gap_eV": 1.786, "vacuum_rise_from_far_to_facing_side_eV": 1.621, "before_relaxing": {"symbols": ["S", "Pt", "Te"], "cell": [[3.4463, 0.0, 0.0], [-1.72315, 2.984583, 0.0], [0.0, 0.0, 17.243592]], "positions": [[-0.0, 1.989722, 7.0], [0.0, 0.0, 8.359818], [1.72315, 0.994861, 10.243592]]}, "relaxed": {"symbols": ["S", "Pt", "Te"], "cell": [[3.755893, 0.0, 0.0], [-1.877947, 3.252699, 0.0], [0.0, 0.0, 16.6527]], "positions": [[-0.0, 2.168466, 7.0], [-0.0, 0.0, 8.208981], [1.877947, 1.084233, 9.6527]]}}, "alignment": "type II or III, which this method doesn't settle. In the free sheets the conduction edge of PtTeS is 0.12 eV below the valence edge of WSe₂, and with the dipole it is 0.18 eV above", "barriers_from_first_into_second_eV": {"electron": -1.544, "hole": 1.053}, "stack": {"principal_strains": [[-0.0078, -0.0078], [0.008, 0.008]], "spacing_A": 3.32, "rigid_binding_meV_per_A2": 16.91, "rise_of_second_sheet_by_the_dipole_eV": 0.296, "before_relaxing": {"symbols": ["Se", "W", "Se", "Se", "W", "Se", "Se", "W", "Se", "Se", "W", "Se", "S", "Pt", "Te", "S", "Pt", "Te", "S", "Pt", "Te"], "cell": [[6.557394, 0.0, 0.0], [-3.278697, 5.67887, 0.0], [0.0, 0.0, 23.325678]], "positions": [[-0.0, 1.892957, 7.0], [0.0, 0.0, 8.666989], [-0.0, 1.892957, 10.333978], [-1.639348, 4.732392, 7.0], [-1.639348, 2.839435, 8.666989], [-1.639348, 4.732392, 10.333978], [3.278697, 1.892957, 7.0], [3.278697, 0.0, 8.666989], [3.278697, 1.892957, 10.333978], [1.639349, 4.732392, 7.0], [1.639349, 2.839435, 8.666989], [1.639349, 4.732392, 10.333978], [2.495798, 0.17, 13.672978], [3.588697, 2.062957, 14.881959], [1.402899, 2.062957, 16.325678], [-0.782899, 2.062957, 13.672978], [0.31, 3.955913, 14.881959], [-1.875798, 3.955914, 16.325678], [2.495798, 3.955914, 13.672978], [0.31, 0.17, 14.881959], [4.681596, 0.17, 16.325678]]}, "relaxed": {"symbols": ["Se", "W", "Se", "Se", "W", "Se", "Se", "W", "Se", "Se", "W", "Se", "S", "Pt", "Te", "S", "Pt", "Te", "S", "Pt", "Te"], "cell": [[6.557394, 0.0, 0.0], [-3.278697, 5.67887, 0.0], [0.0, 0.0, 23.294659]], "positions": [[0.000873, 1.892945, 7.0], [3.9e-05, -0.001391, 8.676154], [0.007394, 1.891789, 10.346657], [-1.639505, 4.731654, 7.000729], [-1.638842, 2.838475, 8.677888], [-1.641556, 4.727973, 10.356271], [3.279302, 1.893217, 7.001081], [3.276099, 0.001189, 8.678121], [3.280151, 1.89373, 10.359501], [1.638566, 4.733195, 7.000299], [1.642038, 2.841097, 8.676783], [1.633609, 4.737462, 10.352472], [2.500917, 0.174813, 13.669954], [3.58818, 2.06268, 14.873424], [1.399033, 2.062801, 16.294659], [-0.794499, 2.065421, 13.678551], [0.309285, 3.956106, 14.865265], [-1.874911, 3.958295, 16.292938], [2.502122, 3.948777, 13.672585], [0.310256, 0.169102, 14.863162], [4.683635, 0.167547, 16.293857]]}}, "notes_on_the_results": {"warnings": ["Whatever its alignment is said to be, the junction has next to no gap, by HSE06's or r²SCAN's edges or at the k-points of the strained stack. Electrons can then cross between the sheets, which the stack's coarse k-mesh counts badly, so the dipole, the barriers and the type of alignment are unreliable."]}, "run_times": ["r²SCAN+rVV10 relaxation of a free sheet in VASP, on 10×10 k-points (3 atoms): 314 s on 16 vCPUs (Intel Xeon).", "r²SCAN and HSE06 bands of a free sheet in VASP, on 18×18 k-points (3 atoms): 209 s on 16 vCPUs (Intel Xeon).", "r²SCAN bands of a free sheet with spin–orbit coupling in VASP, on 36×36 k-points (3 atoms): 575 s on 16 vCPUs (AMD EPYC).", "r²SCAN+rVV10 relaxation of a free sheet in VASP, on 8×8 k-points (3 atoms): 341 s on 16 vCPUs (Intel Xeon).", "r²SCAN and HSE06 bands of a free sheet in VASP, on 12×12 k-points (3 atoms): 122 s on 16 vCPUs (AMD EPYC).", "r²SCAN bands of a free sheet with spin–orbit coupling in VASP, on 24×24 k-points (3 atoms): 206 s on 16 vCPUs (Intel Xeon).", "r²SCAN+rVV10 search for the stack's spacing in VASP, on 4×4 k-points (21 atoms): 581 s on 16 vCPUs (AMD EPYC).", "r²SCAN+rVV10 relaxation of the stack in VASP, on 4×4 k-points (21 atoms): 416 s on 16 vCPUs (AMD EPYC).", "r²SCAN+rVV10 energy and dipole of the stack in VASP, on 4×4 k-points (21 atoms): 312 s on 16 vCPUs (AMD EPYC).", "r²SCAN+rVV10 energy and dipole of the stack's lower sheet in VASP, on 4×4 k-points (12 atoms): 255 s on 16 vCPUs (AMD EPYC).", "r²SCAN+rVV10 energy and dipole of the stack's upper sheet in VASP, on 4×4 k-points (9 atoms): 130 s on 16 vCPUs (AMD EPYC)."]}